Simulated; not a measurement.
{"formula": "PrScO3", "space_group": "Pnma", "property": "the electronic and static permittivities, Born charges and optical vibrations at Γ", "method": {"name": "the dielectric response, starting from the crystal as relaxed in BLYP", "program": "our DFT code", "run_in": "BLYP", "as_run": ["Our DFT code calculated the response to a field and the vibrations at Γ by perturbation theory in BLYP, for the relaxed crystal."], "by_quantity": ["birefringence: BLYP, of the electrons alone, at long wavelengths; in size", "refractive index: BLYP, of the electrons alone, at long wavelengths"], "in_general": "Perturbation theory gives the electronic permittivity and, except in most magnets, the Born charges. Where it can't take the ground state's functional, another stands in. Harmonic vibrations give the ions' part. Against measurements, r²SCAN's electronic permittivity was typically 5% off (HSE06's 2%), at worst 31% high or 66% low, and the top frequency 3%. Across 120 crystals, r²SCAN's static permittivity was typically 4% off below 20, and 21% above. Our DFT code gives the electrons' response and force constants. A repeat uses VASP. Our own scripts take slopes where runs give only forces or Berry phases, impose symmetry and sum rules, find the modes, and apply Gonze and Lee's formulas.", "caveats": ["Our PAW files hold the 4f electrons of Pr in the core, as those of a trivalent ion, so its 4f moments and levels are left out unless a method treats that shell by name."]}, "notes": ["Our DFT code calculated the response to a field and the vibrations at Γ by perturbation theory in BLYP, for the relaxed crystal."], "structure": {"cell": {"a": 5.909, "b": 8.194, "c": 5.696}, "sites": [["Pr", "4c", 0.0544, 0.25, 0.485], ["Sc", "4a", 0, 0, 0], ["O", "4c", 0.4608, 0.25, 0.606], ["O", "8d", 0.2019, 0.5563, 0.7015]], "relaxed_in": "BLYP", "starting_structure": "a measured one from the Crystallography Open Database"}, "values": {"electronic_permittivity": 4.82, "static_permittivity": 29.2, "refractive_index": 2.196, "birefringence": 0.058, "lowest_optical_vibration_at_Γ_in_cm⁻¹": 86, "highest_vibration_at_Γ_without_the_longitudinal_shift_in_cm⁻¹": 621, "highest_vibration_at_Γ_with_the_longitudinal_shift_in_cm⁻¹": 621}, "notes_on_the_results": {"notes": ["Electronic permittivity ε∞, with the ions held: 4.87 along a, 4.67 along b and 4.93 along c, with a mean of 4.82. Well below the gap and above the vibrations, the mean gives a refractive index of 2.196, and the birefringence is 0.058.", "Born charges in e, as means over directions: Pr +3.98 (principal values +3.67, +3.93 and +4.34), Sc +4.06, O1 −2.70 (principal values −3.20, −2.88 and −2.01), O2 −2.68 (principal values −3.37, −2.47 and −2.19).", "Static permittivity, with the ions free and the cell held: 26.9 along a, 29.8 along b and 31.1 along c, with a mean of 29.2. Of the 24.4 that the ions add to the mean, 4.32 comes from the vibration at 137 cm⁻¹ (kinetic energy 65% O, 24% Pr and 12% Sc), 4.31 from that at 158 cm⁻¹ (54% O, 31% Pr and 14% Sc) and 2.75 from that at 264 cm⁻¹ (74% Sc and 25% O). The lowest vibration that adds 0.1 or more is at 98 cm⁻¹ (81% Pr and 15% Sc), and adds 0.15. The polar vibrations' mean frequency, weighted by what each adds and taken over inverse squares, is 189 cm⁻¹.", "Optical vibrations at Γ, without the longitudinal shift, run from 86 to 621 cm⁻¹, and number 57. The lowest one's kinetic energy is 84% Pr and 11% O, and the highest one's 100% O. With the field that a long polar wave brings, the polar vibrations reach 611 cm⁻¹ at most, so the highest frequency is still the 621 of one that isn't polar."]}, "run_times": {"this_calculation": ["Our DFT code, BLYP DFPT Γ-point phonons, permittivity and Born charges with their ground state (20 atoms, 36 k-points, 144-point k-mesh for the field's response in a reduced basis): 86 s on 16 vCPUs (AMD EPYC)."]}}